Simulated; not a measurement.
{"formula": "KCu(SO4)2", "space_group": "P-1", "property": "orbital make-up of the electronic states", "method": {"name": "r²SCAN, with Löwdin's projections of the states", "program": "our DFT code", "known_error": "In our tests on 61 crystals, our DFT code and VASP agreed within 0.05 eV on a centre and 1 point on a share nine times in ten, but another choice of orbitals often changes a share by 10 to 60% of itself, and typically moves a centre by 0.1 eV, or by 0.3 for an early metal's d and 0.7 for a metal's p."}, "notes": ["Our DFT code projects the states on free atoms' orbitals, made orthogonal by Löwdin's method, and our own script averages over energy, so counts and shares are approximate.", "A shell's centre is the mean energy of the middle 80% of its filled states, over all its element's atoms, and its marks are the means around their 10% and 90% points. Its count includes its share of the bonds, so a formally empty shell has one too.", "What a shell has below the lowest energy that is counted, as in the 2s bands of N, O and F, is left out, so its count can be short.", "Energies are from the valence-band top, and states are counted down to −12 eV, or −17 for K 3p. A shell may have gaps between its marks, so its centre is a mean and needn't be a level. Weight in a distant band can pull a mark far out, and the centre too.", "The shares of the highest filled and the lowest empty state are means over any states that are degenerate with them. Those within 0.3 eV can differ, since a flatter band nearby can outweigh that state.", "The rest of the states lies in shells that aren't named, such as most elements' outer s, or in no orbital, as between the atoms. Most metals' empty p shells aren't projected on, so their neighbours' counts and shares take in part of that weight.", "The remaining notes are on the crystal's structure and ground state.", "In our tests on oxides and fluorides of Cu or Ag that is beyond divalent, the gap in r²SCAN was typically 45 to 65% narrower than HSE06's, which may itself be too wide."], "values": {"filled_shells": {"K 3p": {"electrons_per_atom": 6.0, "centre_eV": -10.69, "lower_mark_eV": -10.7, "upper_mark_eV": -10.6}, "Cu 3d": {"electrons_per_atom": 9.1, "centre_eV": -2.37, "lower_mark_eV": -5.1, "upper_mark_eV": -0.8}, "S 3p": {"electrons_per_atom": 1.2, "centre_eV": -6.0, "lower_mark_eV": -7.8, "upper_mark_eV": -2.9}, "O 2p": {"electrons_per_atom": 4.8, "centre_eV": -2.91, "lower_mark_eV": -7.1, "upper_mark_eV": -0.4}}, "shares_within_0.3_eV_of_the_valence_band_top_percent": {"O 2p": 89, "Cu 3d": 9, "the rest": 1}, "shares_within_0.3_eV_of_the_conduction_band_bottom_percent": {"O 2p": 57, "Cu 3d": 37, "S 3p": 1, "the rest": 5}, "shares_of_the_highest_filled_state_percent": {"O 2p": 73, "Cu 3d": 23, "the rest": 3}, "shares_of_the_lowest_empty_state_percent": {"O 2p": 55, "Cu 3d": 38, "S 3p": 1, "the rest": 5}}, "structure": {"cell": {"a": 4.354, "b": 4.973, "c": 8.186, "alpha": 78.26, "beta": 85.47, "gamma": 68.83}, "sites": [["K", "1a", 0, 0, 0], ["Cu", "1b", 0, 0, 0.5], ["S", "2i", 0.3992, 0.3545, 0.2877], ["O", "2i", 0.2019, 0.272, 0.436], ["O", "2i", 0.2492, 0.866, 0.6933], ["O", "2i", 0.2921, 0.3297, 0.13], ["O", "2i", 0.3863, 0.6465, 0.2973]], "relaxed_in": "r²SCAN", "starting_structure": "a calculated one from the Alexandria database"}, "ground_state": {"method": "r²SCAN", "program": "our DFT code", "energy_above_hull_meV_per_atom": 35, "magnetic_order": "none"}, "notes_on_the_results": {"notes": ["The highest energy at which K 3p holds most of the states is −10.60 eV, and the next band begins 0.55 eV above that."]}, "run_times": {"this_property": ["Our DFT code, r²SCAN single point with density of states (12 atoms, 108 k-points, 1,176-point k-mesh for the density of states): 40 s on 16 vCPUs (Intel Xeon)."]}}